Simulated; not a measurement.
{"series": "Ge on Zn in Zn₂SnO₄", "what_changes": "the dopant's concentration, and with it the shape of its ordered array", "about": "These values are gathered from the members' own records, and the series may have further members that aren't given here. A pair of members is compared in the methods that have both. The methods disagree on it if two put it in opposite orders, each by more than any stated margin, and it's otherwise too close to tell if one is within that margin. Signs are counted likewise. A percentage is null where the mean size is within the margin. Agreement between methods doesn't show that they're right.", "quantities": [{"quantity": "free electrons for each dopant, with holes negative", "methods_and_checks": ["Plane-wave PAW calculations in VASP 6.6.1 (our patched build) of ordered supercells with the undoped lattice, on r²SCAN's structures (with rVV10 in a layered host), with no spin–orbit coupling. Our own script unfolds their bands onto the host's."], "members": [{"member": "3.12% of the Zn sites (7.7×10²⁰ cm⁻³)", "note": "It takes the site Zn 4a, beside 6 O. Another site or form lies close, and the other methods might prefer it. In r²SCAN, TASK and LAK its effect on the Fermi level is uncertain.", "r²SCAN": 2.0, "TASK": 2.0, "LAK": 2.0}, {"member": "6.25% of the Zn sites (1.5×10²¹ cm⁻³)", "note": "It takes the site Zn 4c, beside 4 O. Another site or form lies close, and the other methods might prefer it. In HSE06, r²SCAN, TASK and LAK a band edge isn't well defined.", "HSE06": 0.0, "r²SCAN": 0.0, "TASK": 0.0, "LAK": 0.0}, {"member": "12.5% of the Zn sites (3.1×10²¹ cm⁻³)", "note": "It takes the site Zn 4c, beside 4 O. Another site or form lies close, and the other methods might prefer it. In HSE06, r²SCAN, TASK and LAK a band edge isn't well defined.", "HSE06": 0.0, "r²SCAN": 0.0, "TASK": 0.0, "LAK": 0.0}], "agreement": {"margin": 0.15, "all methods": {"on_each_member's_sign": {"agree": 1, "disagree": 0, "too_close_to_tell": 2}, "on_each_pair's_order": {"agree": 2, "disagree": 0, "too_close_to_tell": 1}}, "TASK against r²SCAN": {"on_each_member's_sign": {"agree": 1, "disagree": 0, "too_close_to_tell": 2}, "on_each_pair's_order": {"agree": 2, "disagree": 0, "too_close_to_tell": 1}, "mean_difference": 0.0, "mean_absolute_difference_as_percent_of_the_mean_size": 0.0, "mean_absolute_difference_in_changes_between_members_as_percent_of_their_mean_size": 0.0}, "LAK against r²SCAN": {"on_each_member's_sign": {"agree": 1, "disagree": 0, "too_close_to_tell": 2}, "on_each_pair's_order": {"agree": 2, "disagree": 0, "too_close_to_tell": 1}, "mean_difference": 0.0, "mean_absolute_difference_as_percent_of_the_mean_size": 0.0, "mean_absolute_difference_in_changes_between_members_as_percent_of_their_mean_size": 0.0}, "HSE06 against r²SCAN": {"on_each_member's_sign": {"agree": 0, "disagree": 0, "too_close_to_tell": 2}, "on_each_pair's_order": {"agree": 0, "disagree": 0, "too_close_to_tell": 1}, "mean_difference": 0.0, "mean_absolute_difference_as_percent_of_the_mean_size": null, "mean_absolute_difference_in_changes_between_members_as_percent_of_their_mean_size": null}}}, {"quantity": "the gap between the cell's own filled and empty bands, at the undoped lattice, in eV", "methods_and_checks": ["Plane-wave PAW calculations in VASP 6.6.1 (our patched build) of ordered supercells with the undoped lattice, on r²SCAN's structures (with rVV10 in a layered host), with no spin–orbit coupling. Our own script unfolds their bands onto the host's. It's over the k-points that were run, and counts the dopant's own bands. It's negative where they overlap, and isn't given where the carriers are clearly free or a band is partly filled."], "members": [{"member": "3.12% of the Zn sites (7.7×10²⁰ cm⁻³)", "note": "It takes the site Zn 4a, beside 6 O. Another site or form lies close, and the other methods might prefer it. In r²SCAN, TASK and LAK its effect on the Fermi level is uncertain."}, {"member": "6.25% of the Zn sites (1.5×10²¹ cm⁻³)", "note": "It takes the site Zn 4c, beside 4 O. Another site or form lies close, and the other methods might prefer it. In HSE06, r²SCAN, TASK and LAK a band edge isn't well defined.", "HSE06": 1.63, "r²SCAN": 1.076, "TASK": 1.493, "LAK": 1.175}, {"member": "12.5% of the Zn sites (3.1×10²¹ cm⁻³)", "note": "It takes the site Zn 4c, beside 4 O. Another site or form lies close, and the other methods might prefer it. In HSE06, r²SCAN, TASK and LAK a band edge isn't well defined.", "HSE06": 1.481, "r²SCAN": 0.685, "TASK": 1.155, "LAK": 0.804}], "agreement": {"margin": 0.01, "all methods": {"on_each_member's_sign": {"agree": 2, "disagree": 0}, "on_each_pair's_order": {"agree": 1, "disagree": 0}}, "r²SCAN against HSE06": {"on_each_member's_sign": {"agree": 2, "disagree": 0}, "on_each_pair's_order": {"agree": 1, "disagree": 0}, "mean_difference": -0.675, "mean_absolute_difference_as_percent_of_the_mean_size": 43.4, "mean_absolute_difference_in_changes_between_members_as_percent_of_their_mean_size": 162.4}, "TASK against HSE06": {"on_each_member's_sign": {"agree": 2, "disagree": 0}, "on_each_pair's_order": {"agree": 1, "disagree": 0}, "mean_difference": -0.231, "mean_absolute_difference_as_percent_of_the_mean_size": 14.9, "mean_absolute_difference_in_changes_between_members_as_percent_of_their_mean_size": 126.8}, "LAK against HSE06": {"on_each_member's_sign": {"agree": 2, "disagree": 0}, "on_each_pair's_order": {"agree": 1, "disagree": 0}, "mean_difference": -0.566, "mean_absolute_difference_as_percent_of_the_mean_size": 36.4, "mean_absolute_difference_in_changes_between_members_as_percent_of_their_mean_size": 149.0}}}, {"quantity": "the lattice's mean linear strain over the dopants' density, in Å³", "methods_and_checks": ["r²SCAN in VASP 6.6.1 (our patched build): the stress of an ordered supercell, relaxed at the undoped lattice, over the host's stiffness. Against measured lattices, for 17 dopants in Si, Ge, diamond, GaAs, GaSb and two oxides, the median error in the strain over the dopants' density was 0.25 Å³, or 9%, with every sign right, which passed our check. In those oxides, Nb's in SrTiO₃ was 1% too large, and Sn's in In₂O₃ 37% too small. It has no layered host."], "members": [{"member": "3.12% of the Zn sites (7.7×10²⁰ cm⁻³)", "note": "It takes the site Zn 4a, beside 6 O. Another site or form lies close, and the other methods might prefer it. In r²SCAN, TASK and LAK its effect on the Fermi level is uncertain.", "r²SCAN": 2.74}, {"member": "6.25% of the Zn sites (1.5×10²¹ cm⁻³)", "note": "It takes the site Zn 4c, beside 4 O. Another site or form lies close, and the other methods might prefer it. In HSE06, r²SCAN, TASK and LAK a band edge isn't well defined.", "r²SCAN": 2.82}, {"member": "12.5% of the Zn sites (3.1×10²¹ cm⁻³)", "note": "It takes the site Zn 4c, beside 4 O. Another site or form lies close, and the other methods might prefer it. In HSE06, r²SCAN, TASK and LAK a band edge isn't well defined.", "r²SCAN": 2.78}]}]}